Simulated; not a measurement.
{"formula": "ZrFeSi2", "space_group": "Cmce", "property": "magnetic moments under pressure", "method": {"name": "r²SCAN, from cells of slightly less and more volume with the shape and atoms relaxed, at 0 K", "program": "dft", "known_error": "In our tests of r²SCAN on three strongly magnetic metals, the net moment's fall with pressure was within 12% of the measured one in two of them, but three times too small in YFe₂, and in 29 crystals whose d ln m/d ln V was 1 or more, another meta-GGA found no magnetic order in half, and typically differed by a factor of two in the rest."}, "notes": ["The remaining notes are on the crystal's structure and ground state.", "r²SCAN puts the magnetic metals Cr, Fe and Co too low in energy beside many of their compounds, so one that has been made can seem unstable, most of all where that element is among its competing phases.", "r²SCAN can give a metal moments that are too large, or that the real one lacks, and can choose the wrong order."], "caution": "The crystal's structure or ground state is in some doubt; see the notes after the results.", "values": {"log_moment_slope_with_log_volume": 3.87, "hydrostatic_bulk_modulus_GPa": 137}, "structure": {"cell": {"a": 5.086, "b": 18.972, "c": 14.285}, "sites": [["Zr", "8f", 0, 0.0352, 0.174], ["Zr", "8f", 0, 0.1222, 0.9168], ["Zr", "8f", 0, 0.202, 0.6821], ["Fe", "8c", 0.25, 0.25, 0], ["Fe", "8e", 0.25, 0.1633, 0.25], ["Fe", "8f", 0, 0.0415, 0.6227], ["Si", "8d", 0.2406, 0, 0], ["Si", "8e", 0.25, 0.4169, 0.25], ["Si", "8f", 0, 0.0874, 0.3571], ["Si", "8f", 0, 0.1393, 0.5063], ["Si", "8f", 0, 0.1687, 0.1003], ["Si", "8f", 0, 0.2378, 0.3573]], "relaxed_in": "r²SCAN", "starting_structure": "a calculated one from the Materials Project"}, "ground_state": {"method": "r²SCAN", "program": "dft", "energy_above_hull_meV_per_atom": 32, "magnetic_order": "ferrimagnetic", "kind_of_order_is_decided_in_this_method": false}, "notes_on_the_results": {"notes": ["With 2% less and more volume (steps of 0.02 in ln V), and the shape and atoms relaxed, in the same magnetic order, the pressure changes by +2.99 and −2.48 GPa, which is a bulk modulus of 137 GPa. Each 1% of volume changes a by 0.37%, b by 0.37% and c by 0.26%.", "The integral of the spin density's size, which is 0.56 μB per atom, changes by −6.98% when squeezed and by +8.52% when stretched, so d ln m/d ln V is 3.87. The net moment changes by −0.002 and −0.030 μB per formula unit.", "The remaining notes are on the crystal's structure and ground state.", "In its magnetic order, a distortion shifts atoms by up to 0.02 Å, which is averaged out in the structure that is given."]}, "run_times": {"this_property": ["r²SCAN relaxation in a fixed cell, 9 runs (48 atoms, 144 k-points, spin-polarised): from 3.2 min (3 steps) to 5.8 min (5 steps) on 16 vCPUs (AMD EPYC), summing to 38 min."]}}